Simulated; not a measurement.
{"formula": "Ag2Al2TeS3", "space_group": "C2", "property": "point defect", "of": {"defect": "Te on S's site", "site": ["S", "4c", 0.2496, 0.2874, 0.6989]}, "method": {"name": "DD-RSH-CAM supercell at one k-point, with the atoms held where r²SCAN left them after a search in PBEsol, and corrected for its size", "program": "VASP 6.6.1, with our DFT code for the band gap and the permittivities, and pydefect 0.10.1 for the correction"}, "notes": ["An electron that might trap itself beside it wasn't sought. Only the nearest neighbours are listed, so longer bonds may be left out.", "The remaining notes are on the crystal's structure and ground state.", "r²SCAN puts Cu's and Ag's filled d levels too high, so such a compound's gap is typically 0.6 to 1.1 eV too narrow, and can close."], "structure": {"cell": {"a": 12.043, "b": 5.796, "c": 6.028, "beta": 117.45}, "sites": [["Ag", "4c", 0.1412, 0, 0.8708], ["Al", "4c", 0.1313, 0.544, 0.3967], ["Te", "2a", 0, 0.3008, 0], ["S", "2b", 0, 0.7446, 0.5], ["S", "4c", 0.2496, 0.2874, 0.6989]], "relaxed_in": "r²SCAN", "starting_structure": "a calculated one from the Open Quantum Materials Database"}, "values": {"host_band_gap_eV": 3.11, "stable_charges": [1, 0], "transition_levels": [{"charges": "+1/0", "above_valence_band_eV": 0.53, "below_conduction_band_eV": 2.58}]}, "ground_state": {"method": "r²SCAN", "program": "our DFT code", "energy_above_hull_meV_per_atom": 49, "magnetic_order": "none"}, "notes_on_the_results": {"notes": ["Charges from +2 to −2 were calculated, in a supercell of 48 atoms whose images lie 10.7 Å apart. There, at one mean-value k-point, away from Γ, VASP relaxed 16 defect structures with PBEsol, and then, with r²SCAN, the best at each charge that the defect held. A relaxation stops, often at its first step in the second functional, once it is predicted to gain under 4 meV more in the first or 8 meV in the second, and that gain is counted. One that runs out of steps may have up to 50 meV left. The size correction (after Kumagai and Oba) uses a static permittivity of 8.0 to 8.7 by axis. Of two sites it is on the one that is lowest at a charge of 0, by 0.05 eV in PBEsol. Its other charges were started only there, and on another site its levels may differ.", "VASP then ran DD-RSH-CAM on three of the defect's structures and on the perfect cell, with the atoms held. Those are the states that were stable in r²SCAN or might become so, and the hybrid hasn't tested any other charge. The valence-band top is the perfect cell's highest level, moved by r²SCAN's step from its k-point to the true top, and the gap of 3.1 eV is DD-RSH-CAM's by our DFT code. These values leave out spin–orbit coupling, which narrows the ground state's gap by 0.05 eV. DD-RSH-CAM's share of exact exchange falls from 100% at short range to 17% at long range, which is the inverse of the crystal's electronic permittivity, and is half way between at 0.4 Å.", "As the Fermi level rises through the gap, the defect's charge goes from +1 to 0. (+1/0) lies 0.53 eV above the valence-band top and 2.58 eV below the conduction-band bottom. No negative state was found to be stable in the gap.", "Counting from the valence-band top, the study from r²SCAN's energies, in HSE06's gap of 2.6 eV, has (+1/0) at 0.51 eV. That puts (+1/0) 2.09 eV below HSE06's conduction-band bottom.", "At a charge of 0, it has 2 Al at 2.58 Å and 2 Ag at 2.78 Å, where S had 2 Al at 2.27 Å and 2 Ag at 2.61 Å. At a charge of +1, with one unpaired electron and 57% of the atoms' spin on two Te, it has 2 Al at 2.64 Å and 2 Ag at 2.77 Å, where S had 2 Al at 2.27 Å and 2 Ag at 2.61 Å, and lies 0.3 Å off the site."], "on_the_method": {"known_error": "This sort of defect wasn't checked systematically, but donors' levels deeper than 0.1 eV were 0.4 eV from measured ones on average, and anion vacancies' 0.2 eV."}}, "run_times": {"this_property": ["Our DFT code, r²SCAN DFPT permittivity and Born charges with their ground state (8 atoms, 96 k-points, further k-points of its own for the field's response): 26 s on 16 vCPUs (AMD EPYC).", "Our DFT code, RPA@r²SCAN dielectric matrix at one q-point with its ground state (8 atoms, 4 k-points, 779 empty bands, 150 eV screening cutoff): 12 s on 16 vCPUs (AMD EPYC).", "Our DFT code, DD-RSH-CAM single point (8 atoms, 60 k-points): 46 s on 16 vCPUs (AMD EPYC).", "Our DFT code, DD-RSH-CAM's screened stand-in single point with band energies (8 atoms, 60 k-points, bands at 3 k-points): 65 s on 16 vCPUs (AMD EPYC).", "Our DFT code, r²SCAN single point (8 atoms, 60 k-points): 9 s on 4 vCPUs (AMD EPYC).", "Our DFT code, HSE06 single point with band energies (8 atoms, 60 k-points, bands at 3 k-points): 64 s on 16 vCPUs (AMD EPYC).", "Our DFT code, r²SCAN single point with band energies (8 atoms, 5×5×5 k-mesh, bands at 4 k-points): 18 s on 4 vCPUs (AMD EPYC).", "Our DFT code, r²SCAN DFPT Γ-point phonons, permittivity and Born charges with their ground state (8 atoms, 96 k-points, further k-points of its own for the field's response): 30 s on 16 vCPUs (AMD EPYC).", "pydefect, finite-size charge corrections, 19 runs: 2 to 3 s each on 4 vCPUs (AMD EPYC), summing to 41 s.", "Its runs, timed or not, include those on the perfect crystal, and the semilocal search for the defect's structures."]}}